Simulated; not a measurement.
{"formula": "Cs2NaAlF6", "space_group": "R-3m", "property": "Bader charges", "method": {"name": "r²SCAN, with Bader's analysis of the density", "program": "our DFT code", "known_error": "In our tests on over 100 crystals, our DFT code's and VASP's mean charges of an element differed by 0.01 e in the median, and by about 0.3 e at most, in perchlorates, where our DFT code's match a calculation with all the electrons."}, "notes": ["A Bader charge is not an oxidation state: in a salt it's usually smaller, and in an alloy it also counts how the atoms share the space.", "Our own script averages the atoms' charges, and gives any maximum of the density on a bond between two like atoms of a non-metal or metalloid to those atoms.", "The remaining notes are on the crystal's structure and ground state.", "The gap of a halide in r²SCAN is typically 25 to 35% too narrow, by our tests."], "caution": "The crystal's structure or ground state is in some doubt; see the notes after the results.", "structure": {"cell": {"a": 6.168, "c": 29.746}, "sites": [["Cs", "6c", 0, 0, 0.128], ["Cs", "6c", 0, 0, 0.2808], ["Na", "6c", 0, 0, 0.402], ["Al", "3a", 0, 0, 0], ["Al", "3b", 0, 0, 0.5], ["F", "18h", 0.1368, 0.8632, 0.4635], ["F", "18h", 0.1411, 0.8589, 0.035]], "relaxed_in": "r²SCAN", "starting_structure": "a measured one from the Crystallography Open Database"}, "values": {"mean_charges_e": {"Cs": 0.92, "Na": 0.9, "Al": 2.63, "F": -0.9}, "mean_basin_volumes_Å3": {"Cs": 32.0, "Na": 8.1, "Al": 3.0, "F": 14.7}}, "ground_state": {"method": "r²SCAN", "program": "our DFT code", "energy_above_hull_meV_per_atom": 0, "magnetic_order": "none"}, "notes_on_the_results": {"notes": ["The remaining notes are on the crystal's structure and ground state.", "Learned potentials relaxed some other structures of this formula and put them higher, and DFT didn't calculate them, so one may still be lower."]}, "run_times": {"this_property": ["Our DFT code, r²SCAN single point with Bader charges (20 atoms, 108 k-points): 15 s on 4 vCPUs (AMD EPYC)."]}}